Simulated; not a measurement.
{"formula": "VCoRu2", "space_group": "P4/mmm", "property": "relaxed structure and formation energy", "method": {"name": "r²SCAN", "program": "dft", "known_error": "On magnetic metals in our tests, it missed measured formation enthalpies by 0.08 eV per atom and volumes by 2% on average. Its competing phases and elements may have used any of our builds. Put on one zero, their energies agreed within 0.13 meV per atom in nine of ten, but about one magnetic run in fifty ended in another state."}, "notes": ["A learned potential took the relaxation's first steps, and DFT finished it. No distortion of lower symmetry was looked for, except any that an order of spins or orbitals brings, so the crystal may be unstable against one.", "The hull is built from a list of measured and predicted phases of these elements, in the same method. Most of those were relaxed by a learned potential and then loosely by DFT, which in a few left the potential's cell as it was.", "In our tests the cohesive energies of 22 transition metals missed by 0.4 eV per atom on average, and a compound carries its elements' errors in proportion.", "The states at the Fermi level are averaged over about 0.1 eV.", "The formation energy is relative to bcc V, ferromagnetic fcc Co (lower in r²SCAN than its usual form) and hcp Ru.", "r²SCAN puts the magnetic metals Cr, Fe and Co too low in energy beside many of their compounds, so one that has been made can seem unstable, most of all where that element is among its competing phases. In our tests, the formation energies of CoSb, Co₂P, Zr₂Co, HfCo₂, FeGe, FeSi and Cr₃Si lay about 0.1 to 0.2 eV per atom above measured ones, but those of Pt's alloys with Cr or Fe (CrPt₃, FePt, FePt₃ and Fe₃Pt) lay about as far below.", "r²SCAN can give a metal moments that are too large, or that the real one lacks, and can choose the wrong order."], "caution": "Some of these results are doubtful; see the notes after them.", "values": {"formation_energy_eV_per_atom": -0.077, "energy_above_hull_meV_per_atom": 117, "cohesive_energy_eV_per_atom": 5.57, "band_gap_eV": 0.0, "states_at_fermi_level_per_eV_per_atom": 0.92, "unenhanced_sommerfeld_coefficient_mJ_per_K2_per_mol_of_atoms": 2.18, "density_g_per_cm3": 10.25, "volume_Å3_per_atom": 12.64, "magnetic_order": "antiferromagnetic", "kind_of_order_is_decided_in_this_method": true, "net_moment_μB_per_formula_unit": 0.0, "dimensions_of_bonding": 3, "is_polar": false, "nearest_neighbours_Å": {"Co–Ru": 2.6, "V–Ru": 2.6}, "neighbours": {"V": "8 Ru at 2.60 Å and 4 Co at 2.65 Å [cuboctahedron]", "Co": "8 Ru at 2.60 Å and 4 V at 2.65 Å [cuboctahedron]", "Ru": "4 V at 2.60 Å, 4 Co at 2.60 Å and 4 Ru at 2.65 Å [cuboctahedron]"}, "shortest_distances_of_other_pairs_Å": {"V–V": 3.6, "Co–Co": 3.6}, "lowest_mixture_of_other_formulas": [{"formula": "V3Ru5", "space_group": "Pbam", "share_of_atoms": 0.667, "formation_energy_eV_per_atom": -0.29, "structure_is_by_analogy": true}, {"formula": "Co", "share_of_atoms": 0.25}, {"formula": "Ru", "share_of_atoms": 0.083}], "energy_above_that_mixture_meV_per_atom": 117}, "structure": {"cell": {"a": 3.746, "c": 3.604}, "sites": [["V", "1a", 0, 0, 0], ["Co", "1c", 0.5, 0.5, 0], ["Ru", "2e", 0, 0.5, 0.5]], "relaxed_in": "r²SCAN", "before_relaxation": {"source": "a calculated one from the Alexandria database", "space_group": "P4/mmm", "cell": {"a": 3.756, "c": 3.646}, "sites": [["V", "1a", 0, 0, 0], ["Co", "1c", 0.5, 0.5, 0], ["Ru", "2e", 0, 0.5, 0.5]]}}, "notes_on_the_results": {"notes": ["Another structure of this formula, one built by analogy in space group Fm-3m, lies 20 meV per atom below the crystal. That structure has a formation energy of −0.097 eV per atom and 13.1 Å³ per atom, and is listed with 4 atoms in its primitive cell. On its own mesh of k-points, that structure's gap is zero in r²SCAN.", "In its magnetic order, a distortion strains the crystal by up to 0.6%, which is averaged out in the structure that is given."]}, "run_times": {"relaxation_and_ground_state": ["The learned potential PET-OMat, first guess at the structure, which DFT may not use (4 atoms): 10 s on 4 vCPUs (AMD EPYC).", "r²SCAN single point, 2 runs (4 atoms, spin-polarised): 13 s (180 k-points) and 23 s (864 k-points, light settings) on 4 vCPUs (AMD EPYC).", "r²SCAN relaxation (4 atoms, 686 k-points, spin-polarised, 6 steps): 18 s on 4 vCPUs (AMD EPYC).", "r²SCAN relaxation, 4 runs (spin-polarised, 5 steps): from 12 s (4 atoms, 4,312 k-points) to 42 s (8 atoms, 2,156 k-points) on 16 vCPUs (AMD EPYC), summing to 86 s.", "r²SCAN single point, 10 runs (light settings): from 6 s (4 atoms, 864 k-points) to 29 s (8 atoms, 432 k-points, spin-polarised) on 4 vCPUs (AMD EPYC), summing to 2.6 min.", "r²SCAN single point, 4 runs (spin-polarised): from 12 s (16 atoms, 224 k-points, light settings) to 35 s (8 atoms, 2,156 k-points) on 16 vCPUs (AMD EPYC), summing to 83 s.", "r²SCAN single point with band energies (8 atoms, 2,156 k-points, bands at 373 k-points, spin-polarised): 36 s on 16 vCPUs (AMD EPYC).", "Together these used 69 vCPU-minutes."]}}